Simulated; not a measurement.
{"formula": "C12H10N2O4SZn", "space_group": "C2/c", "property": "surface energy and band edges", "of": {"face": "(0 1 1)", "termination": "H (out of CH3), with N (out of HNO) at 0.25 Å, CH (out of C2H) at 0.64 Å, C (out of C2H) at 0.96 Å, H at 1.25 Å, HO (out of HNO) at 1.45 Å, CH2 (out of CH3) at 1.65 Å and H at 1.89 Å beneath it as cut"}, "method": {"name": "r²SCAN+rVV10 on a slab, with HSE06 for the band edges that are marked so", "program": "dft", "known_error": "In our tests on ten faces, ionisation energies were on average 0.4 eV off in HSE06 and 0.8 in r²SCAN, and up to 1.1 and 1.7 too low (MgO), and seven faces' affinities 0.3 and 0.4 eV off on average, and up to 0.9 and 1.2; the surface energy is untested."}, "notes": ["The band edges are the crystal's own, and leave out the face's states in the gap.", "Layers, chains or molecules can stay where the learned potential left them, with forces under the limit, so the outer atoms' moves are unsure.", "The cut isn't flat, but goes round some atoms.", "The cut breaks 1.9 N–Zn (2.00 Å) bonds per nm², for the two new faces together.", "The slab is bare and stoichiometric. A learned potential (PET-OMat) chose its cut and starting positions, from which r²SCAN+rVV10 relaxed it, with its middle held. A reconstruction may have been missed.", "The remaining notes are on the crystal's structure and ground state.", "The gap in r²SCAN+rVV10 is typically 20 to 30% too narrow, by our tests."], "caution": "Some of these results are doubtful; see the notes after them.", "structure": {"cell": {"a": 4.86, "b": 15.242, "c": 16.127, "beta": 95.12}, "sites": [["N", "8f", 0.1329, 0.1046, 0.1571], ["H", "8f", -0.0008, 0.2122, 0.8627], ["H", "8f", 0.0831, 0.0006, 0.0754], ["H", "8f", 0.1285, 0.433, 0.0291], ["H", "8f", 0.1729, 0.3197, 0.4325], ["H", "8f", 0.2025, 0.2162, 0.2299], ["Zn", "4e", 0, 0.0336, 0.25], ["C", "8f", 0.0257, 0.3188, 0.9532], ["C", "8f", 0.0858, 0.2757, 0.8802], ["C", "8f", 0.1593, 0.3989, 0.9716], ["C", "8f", 0.167, 0.2848, 0.4911], ["C", "8f", 0.177, 0.0648, 0.0851], ["C", "8f", 0.2543, 0.3159, 0.8275], ["O", "8f", 0.183, 0.3662, 0.3074], ["O", "8f", 0.1712, 0.4767, 0.1988], ["S", "4e", 0, 0.4179, 0.25]], "relaxed_in": "r²SCAN+rVV10", "starting_structure": "a measured one from the Crystallography Open Database", "slab": {"atoms": 180, "thickness_A": 16.6, "surface_cell": {"a": 4.86, "b": 22.19, "gamma": 86.3}}}, "values": {"surface_energy_J_per_m2": 0.45, "ionisation_energy_eV": 6.56, "electron_affinity_eV": 4.06, "ionisation_energy_hse06_eV": 6.92, "electron_affinity_hse06_eV": 3.76, "gap_at_face_eV": 0.65, "filled_surface_states_above_valence_top_eV": 1.14, "empty_surface_states_below_conduction_bottom_eV": 0.72, "tensile_surface_stress_averaged_over_directions_N_per_m": -0.1, "outer_atoms_move_out_from_slab_middle_A": {"H": -0.29}}, "ground_state": {"method": "r²SCAN+rVV10", "program": "dft", "energy_above_hull_meV_per_atom": 241, "magnetic_order": "none"}, "notes_on_the_results": {"notes": ["The gap at the face isn't converged with thickness: a thinner slab's is at most 0.10 eV."]}, "run_times": {"this_property": ["The learned potential PET-OMat, first guess at the structure, which DFT may not use (60 atoms): 24 s on 4 vCPUs (AMD EPYC).", "The learned potential PET-OMat, screening and relaxations of candidate slabs, 4 runs: from 8.3 min (at most 128 atoms, 1 face) to 25 min (at most 200 atoms, 7 faces) on 16 vCPUs (AMD EPYC), summing to 57 min.", "r²SCAN+rVV10 relaxation in a fixed cell, 6 runs (cell with vacuum): from 37 s (120 atoms, 4 k-points, 9 steps) to 7.1 min (180 atoms, 5 k-points, 14 steps) on 16 vCPUs (AMD EPYC), summing to 14 min.", "r²SCAN+rVV10 single point, 13 runs: from 12 s (60 atoms, 30 k-points) to 88 s (180 atoms, 12 k-points, cell with vacuum) on 16 vCPUs, summing to 7.8 min.", "r²SCAN+rVV10 single point with band energies, 5 runs: from 6 s (60 atoms, 12 k-points, bands at 1 k-point) to 2.2 min (180 atoms, 12 k-points, bands at 14 k-points, cell with vacuum) on 16 vCPUs (AMD EPYC), summing to 5.9 min.", "HSE06 single point with band energies (60 atoms, 20 k-points, bands at 1 k-point): 27 s on 32 vCPUs (AMD EPYC).", "HSE06 single point, 3 runs (cell with vacuum): from 52 s (60 atoms, 6 k-points) to 3.5 min (120 atoms, 4 k-points) on 16 vCPUs, summing to 6.5 min.", "Together these used 25 vCPU-hours.", "These runs were for 3 cuts of its faces together."]}}